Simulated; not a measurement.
{"material": "amorphous SiO₂/largely crystalline HfO₂ with an oxide layer of 75% Dy and 25% Y", "family": "dipole layers between amorphous silica and largely crystalline hafnia", "design": {"dopant": "Y", "codopant": "Dy", "share": 75}, "added_cations_1e14_per_cm2": {"Dy": 5.44, "Y": 1.81}, "method": "Learned potentials made this structure. NEP89 quenched the two films, and PET-MAD relaxed them, and then, with every mass set to 25 u, melted the middle of the stack at 5000 K, held it at 3200 K for 4.5 ps, cooled it to 1400 K in 9 ps and then to 100 K, and relaxed it. r²SCAN in our DFT code at 500 eV (PAW, Γ point, dipole correction) then relaxed it for up to 12 steps, towards 0.12 eV/Å. Atoms tagged 0 stayed where the potentials put them, and those tagged 2 moved as one body. The undoped stacks' and crystalline oxides' values were calculated beforehand in our DFT code, with the same PAW files. A threshold shift is the vacuum step of a blank, which is the same stack with a layer of HfO₂, less this stack's. The learned potential is poor for open 4f shells, so it melted Y in place of Dy, and only the DFT relaxation tells the two apart. There Dy is trivalent, with its 4f electrons held in the core, so their levels are left out of the gap.", "check_against_measurements": "This method missed its check: for six elements, differences between mean shifts were 0.32 V off, where 0.25 was allowed and predicting no change gives 0.44. That supports a large change's direction, and not its size. The other quantities are unchecked. Measured with Dy alone, in other stacks: about −0.25 V from a 1 nm cap, of which an unknown share reached the interface (Van Elshocht et al., Journal of Vacuum Science and Technology B 27, 209, 2009). Measured with Y alone, in other stacks: −0.14 V for 0.1 nm of its oxide, and −0.22 V for 0.7 nm (Zheng et al., IEEE Transactions on Electron Devices, 2022).", "limits": "There is no silicon channel, gate metal or fixed charge, and the layer was put at the interface by hand. The potentials have no explicit long-range electrostatics. PET-MAD's energies favour large dipoles more than r²SCAN's do, so it probably exaggerates differences between layers. The slab's free faces can set its gap. The melt's height is fixed by an assumed volume for each oxide, which the added thickness mostly repeats.", "note": "This is one small glass. Its step scatters from glass to glass by 0.6 to 1.2 V, depending on the layer, so only the mean of many is a prediction. A state's shares are as our DFT code divides it among the atoms, and another division would give other shares.", "caution": "Some of these results are doubtful; see the notes after them.", "zero_of_the_shifts": "The blank only adds HfO₂ to HfO₂, which should shift nothing, yet its vacuum step lies 0.26 ± 0.05 V from that of the stack with no layer, for an unknown cause. So the zero of these shifts is unsure by about that much, and those from the blank were mostly more negative than the measured ones.", "threshold_shift_of_all_cells_V": {"mean": -0.321, "standard_error": 0.068, "cells": 128, "mean_from_the_stack_with_no_layer": -0.056}, "r2SCAN": {"vacuum_step_hafnia_less_silica_eV": -0.389, "slab_gap_eV": 4.214, "highest_filled_state_shares": {"O": 0.95, "Si": 0.0, "Hf": 0.05, "Dy": 0.01, "Y": 0.0}, "lowest_empty_state_shares": {"O": 0.41, "Si": 0.01, "Hf": 0.52, "Dy": 0.03, "Y": 0.03}, "threshold_shift_V": -1.028, "largest_force_left_eV_per_angstrom": 0.087, "dopants": {"Dy": {"effective_coordination_number": 5.83, "oxygen_bond_angstrom": 2.287, "share_of_its_oxygens_on_Si": 0.45, "share_of_its_oxygens_on_Hf": 0.66}, "Y": {"effective_coordination_number": 5.78, "oxygen_bond_angstrom": 2.275, "share_of_its_oxygens_on_Si": 0.38, "share_of_its_oxygens_on_Hf": 0.77}}, "Si_O_Si_bridges": 40, "oxygens_on_one_Si": 16, "O_O_bonds": 0}, "structure_from_the_learned_potentials": {"cell_angstrom": [10.5, 10.5, 29.0], "elements": "O O O O O O Si O O O O O Si Si O O Si O O Si O O Si Si O O O Si O Si Si O O O O O Si O O O Si O O Si Si Si O Si Si Si Si Si O O Si Si O O O O O Si O O Si O O O O O O O Hf O Hf Hf O Hf Hf Hf O Hf O O O O O O O Hf Hf O Hf Hf O O O O Hf O O O Hf O O O O Hf O O O O O Hf O O O Hf Hf Hf O Hf O O O Hf Hf O O O O O O O O O O Hf Hf O O O Hf O Dy Dy O Dy Dy O O O Y O O O O O Dy O O Dy O Y", "tags": "11011101000011110100001111110101011001101010001011111001111110011000000121112121222212212121211121221121211211122111211112222122112212222121112211111111111111111111", "positions_angstrom": [[9.894, 4.197, 13.951], [0.084, 8.666, 15.703], [5.738, 10.232, 6.189], [5.903, 9.801, 10.902], [3.297, 6.403, 14.313], [4.342, 1.334, 10.493], [6.43, 6.566, 7.417], [2.81, 7.2, 11.48], [1.25, 0.537, 7.302], [0.655, 1.933, 5.182], [3.642, 8.702, 6.627], [6.142, 5.999, 8.939], [5.113, 3.538, 15.131], [5.915, 5.593, 10.49], [10.051, 1.27, 8.97], [8.034, 2.789, 8.965], [0.728, 7.141, 7.818], [2.142, 1.637, 9.457], [9.621, 7.134, 5.271], [8.644, 1.46, 8.156], [10.139, 5.967, 7.576], [3.02, 0.403, 5.509], [3.754, 9.864, 13.981], [1.225, 0.641, 13.832], [6.951, 8.851, 12.971], [9.318, 3.191, 11.412], [7.148, 6.637, 14.613], [2.406, 6.384, 12.927], [0.461, 9.756, 5.076], [5.709, 8.554, 11.955], [0.999, 1.764, 8.339], [4.703, 4.655, 10.883], [2.16, 6.698, 7.166], [1.249, 7.489, 9.346], [6.99, 1.818, 10.933], [4.944, 6.432, 6.703], [1.363, 0.512, 5.686], [7.265, 4.613, 10.969], [1.072, 7.197, 13.452], [7.773, 0.113, 7.93], [3.332, 0.499, 9.503], [8.379, 9.39, 5.76], [7.896, 4.385, 15.92], [7.14, 9.61, 6.817], [4.124, 10.233, 6.566], [3.674, 7.267, 7.338], [5.416, 1.26, 12.802], [10.28, 2.947, 6.166], [2.717, 7.867, 10.004], [7.708, 8.096, 14.195], [0.171, 8.364, 14.087], [7.909, 3.107, 10.551], [0.509, 1.905, 13.074], [0.056, 8.493, 7.223], [9.87, 8.713, 5.77], [5.709, 0.894, 11.284], [1.252, 0.909, 15.433], [9.194, 7.81, 13.67], [4.367, 8.87, 12.815], [7.183, 7.964, 17.59], [0.38, 9.826, 13.389], [9.252, 5.818, 6.219], [8.962, 2.128, 6.704], [5.931, 7.039, 11.365], [9.702, 2.844, 12.999], [9.746, 4.379, 5.575], [3.961, 7.389, 8.933], [6.796, 8.162, 7.48], [7.65, 5.815, 6.625], [4.055, 0.388, 8.06], [0.745, 3.134, 7.482], [2.872, 9.531, 10.045], [5.164, 6.69, 22.393], [7.175, 2.759, 18.823], [3.296, 6.197, 16.328], [7.024, 4.396, 20.08], [5.163, 2.806, 23.867], [6.87, 7.774, 19.634], [3.414, 4.102, 23.497], [1.686, 9.58, 16.726], [1.664, 2.807, 23.869], [6.915, 9.353, 23.494], [10.414, 0.323, 22.108], [6.914, 2.852, 21.912], [6.124, 2.381, 15.684], [5.166, 8.058, 23.865], [5.164, 10.499, 23.919], [3.315, 2.753, 18.541], [3.412, 2.852, 21.912], [10.208, 4.547, 16.146], [3.414, 9.353, 23.494], [8.616, 1.042, 15.932], [6.912, 4.102, 23.497], [10.354, 2.793, 19.649], [1.802, 6.657, 20.315], [1.727, 4.621, 16.279], [3.414, 0.324, 22.105], [2.776, 0.538, 13.274], [8.662, 6.689, 22.395], [10.417, 8.103, 21.908], [2.092, 9.338, 19.769], [8.944, 1.292, 20.259], [10.414, 9.35, 23.496], [1.343, 1.349, 20.264], [3.415, 5.575, 22.108], [4.849, 9.154, 19.063], [5.253, 1.228, 20.341], [1.664, 6.688, 22.392], [9.069, 4.223, 20.031], [9.865, 3.073, 17.49], [6.755, 5.644, 18.559], [8.664, 8.057, 23.866], [8.664, 10.499, 23.924], [7.028, 0.8, 19.619], [3.527, 5.774, 18.431], [5.126, 4.165, 20.378], [10.415, 2.85, 21.915], [6.665, 6.147, 16.676], [0.183, 9.829, 19.895], [3.282, 4.311, 19.754], [5.018, 7.276, 16.421], [5.165, 1.439, 22.394], [3.415, 8.102, 21.91], [1.664, 5.248, 23.92], [5.164, 5.248, 23.921], [7.793, 2.48, 16.911], [1.664, 1.439, 22.396], [8.665, 2.808, 23.869], [2.707, 9.132, 14.982], [6.855, 0.46, 17.654], [8.66, 5.248, 23.923], [6.912, 5.575, 22.107], [8.385, 6.677, 20.328], [6.918, 8.103, 21.909], [1.664, 8.057, 23.863], [6.916, 0.327, 22.106], [1.665, 10.498, 23.922], [3.354, 7.673, 19.506], [10.413, 4.102, 23.498], [3.231, 0.29, 17.284], [5.134, 6.936, 20.331], [9.75, 6.034, 17.182], [8.666, 1.44, 22.398], [10.412, 5.575, 22.109], [3.823, 3.371, 12.381], [8.846, 9.508, 17.198], [2.57, 7.872, 17.42], [6.982, 0.71, 14.344], [2.478, 2.417, 16.562], [8.226, 2.386, 13.502], [10.16, 8.302, 18.814], [7.931, 9.501, 19.633], [7.675, 4.7, 13.62], [1.206, 4.2, 19.56], [0.268, 0.119, 18.003], [7.565, 9.197, 15.344], [5.01, 4.766, 16.211], [3.659, 2.924, 14.82], [5.285, 9.412, 16.929], [2.296, 4.829, 12.533], [5.616, 4.078, 13.673], [10.323, 6.145, 19.352], [4.985, 10.317, 14.926], [3.377, 0.656, 19.49]]}, "structure_after_r2SCAN": {"cell_angstrom": [10.5, 10.5, 29.0], "elements": "O O O O O O Si O O O O O Si Si O O Si O O Si O O Si Si O O O Si O Si Si O O O O O Si O O O Si O O Si Si Si O Si Si Si Si Si O O Si Si O O O O O Si O O Si O O O O O O O Hf O Hf Hf O Hf Hf Hf O Hf O O O O O O O Hf Hf O Hf Hf O O O O Hf O O O Hf O O O O Hf O O O O O Hf O O O Hf Hf Hf O Hf O O O Hf Hf O O O O O O O O O O Hf Hf O O O Hf O Dy Dy O Dy Dy O O O Y O O O O O Dy O O Dy O Y", "tags": "11011101000011110100001111110101011001101010001011111001111110011000000121112121222212212121211121221121211211122111211112222122112212222121112211111111111111111111", "positions_angstrom": [[9.999, 4.021, 13.723], [0.146, 8.518, 15.441], [5.738, 10.232, 6.189], [5.944, 9.708, 10.677], [3.424, 6.202, 14.064], [4.367, 1.29, 10.443], [6.43, 6.566, 7.417], [2.824, 7.095, 11.387], [1.25, 0.537, 7.302], [0.655, 1.933, 5.182], [3.642, 8.702, 6.627], [6.142, 5.999, 8.939], [5.212, 3.349, 14.9], [5.916, 5.496, 10.446], [10.048, 1.272, 8.966], [8.026, 2.834, 8.847], [0.728, 7.141, 7.818], [2.141, 1.629, 9.454], [9.621, 7.134, 5.271], [8.644, 1.46, 8.156], [10.139, 5.967, 7.576], [3.02, 0.403, 5.509], [3.827, 9.744, 13.77], [1.31, 0.47, 13.566], [7.035, 8.784, 12.735], [9.366, 3.128, 11.23], [7.255, 6.487, 14.315], [2.45, 6.179, 12.759], [0.461, 9.756, 5.076], [5.772, 8.475, 11.757], [0.999, 1.764, 8.339], [4.728, 4.52, 10.77], [2.16, 6.698, 7.166], [1.228, 7.491, 9.336], [7.057, 1.7, 10.724], [4.944, 6.432, 6.703], [1.363, 0.512, 5.686], [7.28, 4.527, 10.902], [1.11, 6.938, 13.342], [7.773, 0.113, 7.93], [3.317, 0.476, 9.492], [8.379, 9.39, 5.76], [8.012, 4.224, 15.647], [7.14, 9.61, 6.817], [4.124, 10.233, 6.566], [3.674, 7.267, 7.338], [5.542, 1.128, 12.643], [10.28, 2.947, 6.166], [2.705, 7.849, 9.976], [7.799, 7.955, 13.913], [0.248, 8.198, 13.84], [7.929, 3.049, 10.441], [0.589, 1.723, 12.788], [0.056, 8.493, 7.223], [9.87, 8.713, 5.77], [5.781, 0.789, 11.122], [1.308, 0.725, 15.164], [9.273, 7.71, 13.348], [4.427, 8.784, 12.583], [7.286, 7.773, 17.299], [0.536, 9.622, 13.092], [9.252, 5.818, 6.219], [8.962, 2.128, 6.704], [5.953, 6.923, 11.3], [9.793, 2.681, 12.78], [9.746, 4.379, 5.575], [3.961, 7.389, 8.933], [6.796, 8.162, 7.48], [7.65, 5.815, 6.625], [4.055, 0.388, 8.06], [0.745, 3.134, 7.482], [2.842, 9.514, 10.02], [5.261, 6.497, 22.07], [7.288, 2.566, 18.534], [3.416, 6.006, 16.078], [7.127, 4.224, 19.773], [5.26, 2.613, 23.543], [6.957, 7.595, 19.333], [3.51, 3.909, 23.173], [1.758, 9.394, 16.496], [1.761, 2.613, 23.546], [7.012, 9.16, 23.171], [10.511, 0.13, 21.785], [7.011, 2.659, 21.589], [6.246, 2.213, 15.437], [5.263, 7.865, 23.541], [5.26, 10.305, 23.595], [3.413, 2.562, 18.254], [3.509, 2.658, 21.588], [10.322, 4.395, 15.862], [3.511, 9.159, 23.171], [8.74, 0.869, 15.676], [7.008, 3.909, 23.173], [10.462, 2.611, 19.34], [1.908, 6.468, 19.999], [1.833, 4.444, 16.011], [3.511, 0.131, 21.781], [2.875, 0.426, 13.043], [8.759, 6.495, 22.071], [10.514, 7.91, 21.584], [2.178, 9.154, 19.434], [9.059, 1.091, 19.936], [10.511, 9.157, 23.172], [1.435, 1.15, 19.948], [3.512, 5.382, 21.784], [4.955, 8.965, 18.786], [5.355, 1.03, 20.024], [1.76, 6.495, 22.069], [9.167, 4.03, 19.722], [10.0, 2.909, 17.189], [6.836, 5.455, 18.258], [8.761, 7.864, 23.542], [8.76, 10.306, 23.6], [7.129, 0.617, 19.312], [3.633, 5.582, 18.144], [5.235, 3.949, 20.084], [10.512, 2.657, 21.591], [6.781, 5.972, 16.391], [0.262, 9.658, 19.601], [3.396, 4.121, 19.463], [5.13, 7.092, 16.14], [5.262, 1.246, 22.07], [3.512, 7.908, 21.586], [1.76, 5.055, 23.596], [5.26, 5.055, 23.598], [7.928, 2.313, 16.634], [1.761, 1.245, 22.073], [8.762, 2.614, 23.546], [2.777, 8.978, 14.732], [6.959, 0.258, 17.355], [8.757, 5.055, 23.599], [7.009, 5.381, 21.783], [8.474, 6.489, 20.005], [7.014, 7.91, 21.585], [1.76, 7.864, 23.54], [7.013, 0.133, 21.783], [1.762, 10.304, 23.598], [3.448, 7.493, 19.202], [10.51, 3.909, 23.175], [3.3, 0.104, 17.005], [5.23, 6.729, 20.017], [9.85, 5.868, 16.906], [8.763, 1.246, 22.074], [10.508, 5.381, 21.785], [3.849, 3.177, 12.224], [8.926, 9.335, 16.938], [2.691, 7.687, 17.13], [7.09, 0.523, 14.135], [2.512, 2.237, 16.311], [8.328, 2.197, 13.274], [10.291, 8.126, 18.49], [8.045, 9.314, 19.317], [7.756, 4.531, 13.379], [1.316, 4.006, 19.275], [0.338, -0.034, 17.714], [7.655, 9.014, 15.097], [5.128, 4.586, 15.961], [3.75, 2.741, 14.606], [5.383, 9.22, 16.658], [2.309, 4.641, 12.319], [5.697, 3.897, 13.442], [10.426, 5.961, 19.066], [5.064, 10.182, 14.705], [3.475, 0.47, 19.193]]}, "notes_on_the_results": {"known_limit": "Where our DFT code holds a lanthanide's 4f shell in the core, it uses pslibrary's PAW files with an added f projector. That projector was set by agreement with VASP, so a repeat in VASP isn't wholly independent. "}, "run_times": ["melt and quench of 2 cells with the learned potential PET-MAD, 64 runs (164 atoms): 2,912 to 4,964 s each on 4 vCPUs (AMD EPYC, Intel Xeon).", "r²SCAN relaxation in our DFT code, 128 runs (164 atoms): 131 to 1,145 s each on 16 vCPUs (AMD EPYC, Intel Xeon).", "HSE06 single point in our DFT code, 4 runs (164 atoms): 548 to 1,209 s each on 16 vCPUs (AMD EPYC, Intel Xeon)."]}